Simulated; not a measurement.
{"formula": "Zn3MnO4", "space_group": "Pmn2_1", "property": "magnetocrystalline anisotropy and orbital moments", "method": {"name": "r²SCAN with spin–orbit coupling, in the projected form, by second variation, without the spins' canting", "program": "dft", "known_error": "On insulators with first-row d³ or high-spin d⁵ ions in our tests, it missed the measured anisotropy by up to 0.35 meV per magnetic atom. On eight of those in the DFT code, second variation missed by up to 0.13 meV, which was half of that crystal's measured value, and gave the wrong sign for one with a tiny anisotropy. r²SCAN has no unique form for spins that can tilt. On 60 random magnets with small cells, in the DFT code but with older PAW data and coarser k-meshes, the spin–orbit part in its multicollinear form, which we trust less, differed from the projected form's by a median of 21%, and had the other sign for 6."}, "notes": ["These values belong to the calculated collinear order, which may well not be the real one, and another order would have others.", "The anisotropy is for 0 K, and includes the dipolar energy.", "An element's sites are numbered as they come in the structure.", "The remaining notes are on the crystal's structure and ground state.", "In our tests on oxides of divalent Mn or Ni, the gap in r²SCAN with a U was mostly too narrow, by up to 1.8 eV.", "r²SCAN+U can choose the wrong magnetic order, or give one to a crystal that really has none."], "caution": "Some of these results are doubtful; see the notes after them.", "structure": {"cell": {"a": 6.547, "b": 5.672, "c": 5.264}, "sites": [["Zn", "2a", 0, 0.1719, 0], ["Zn", "4b", 0.2494, 0.665, 0.0007], ["Mn", "2a", 0, 0.8353, 0.5005], ["O", "2a", 0, 0.1793, 0.6243], ["O", "2a", 0, 0.8371, 0.1067], ["O", "4b", 0.2434, 0.3379, 0.1253]], "relaxed_in": "r²SCAN+U (U = 1.7 eV on Mn)", "starting_structure": "a calculated one from the Alexandria database"}, "values": {"anisotropy_constant_MJ_per_m3": 0.0099, "anisotropy_energy_meV_per_magnetic_atom": 0.0061, "easy_axis": "c", "hard_axis": "b", "direction_is_clear_of_the_known_error": false, "spin_magnetisation_T": 0.6}, "ground_state": {"method": "r²SCAN+U", "program": "dft", "energy_above_hull_meV_per_atom": 12, "magnetic_order": "ferromagnetic", "kind_of_order_is_decided_in_this_method": false}, "notes_on_the_results": {"notes": ["Spin–orbit coupling is added to the collinear state by second variation. In r²SCAN the spin moments within atomic spheres are Mn 4.02, O1 0.05, O2 0.05, O3 0.05 μB. This calculation leaves out the U, so its moments and gap differ from the ground state's. Without spin–orbit coupling, and on a rough k-mesh, the gap is about 0.2 eV.", "The easiest direction comes out as c. Spins along a cost 0.0061 meV per magnetic atom more, and along b, the hardest, 0.0134. The barrier between the first two is K = 0.0099 MJ/m³, to within about 0.0001 from the k-points and their smearing. K is less than semilocal functionals usually miss by in an insulator, so which direction is easier isn't settled.", "In meV per magnetic atom, the energy along a less that along c is made of +0.0068 from spin–orbit coupling in second variation and −0.0007 from the dipolar fields between the atoms (without a sample's shape). Half the change in each element's spin–orbit energy is Zn −0.0030, Mn +0.0093, O +0.0005. That splits what two elements cause together equally between them, and would add up to the first part if second order were exact.", "Orbital moments projected on orthogonalised (Löwdin) atomic orbitals are all under 0.002 μB.", "The anisotropy field 2|K|/M would be 0.042 T and the hardness 0.19, but no field, magnetic hardness or energy product is given as a value, since K's sign isn't settled.", "The dipolar part is summed over the spin density of the run without spin–orbit coupling. It leaves out each atom's field on itself, taking an atom to be all the points that lie nearest to it. With touching spheres as the atoms, it would be +0.0000 meV per magnetic atom, in place of −0.0007.", "In its projected form, r²SCAN sees the spin density only along the direction that is being tested, so a tilt of the spins away from that direction has no exchange field. Symmetry lets the spins cant when they lie along some of these directions. The projected form leaves out the energy of that canting, which can exceed the whole anisotropy, and reverse its sign. Second variation in the multicollinear form, which includes canting but can also give an ion a false anisotropy, above all one of spin ½, would make the whole energy along a less that along c +0.0079 meV per magnetic atom, in place of +0.0061.", "The finest k-mesh has 640 points, with a smearing of 0.05 eV. The directions are compared by their free energies at that smearing. The PAW data and the cutoff, of 594 eV, are the defaults of the DFT code.", "The remaining notes are on the crystal's structure and ground state.", "The magnetic order is undecided, since the lowest states are too close to rank with confidence.", "The gap depends on the order: in r²SCAN+U and on the same k-points, another state, with opposed spins and no net moment, has a gap that is 0.39 eV wider."]}, "run_times": {"this_property": ["r²SCAN single point (16 atoms, 80 k-points, spin-polarised): 55 s on 4 vCPUs (Intel Xeon).", "NumPy and SciPy, dipolar sum over the spin density: 17 s on 4 vCPUs (Intel Xeon).", "r²SCAN single point with force-theorem magnetic anisotropy, continued from the converged state, 3 runs (16 atoms, 80 k-points, spin-polarised): from 2.1 min to 9.3 min (640-point k-mesh for the non-self-consistent bands) on 4 vCPUs (Intel Xeon), summing to 19 min.", "Together these used 81 vCPU-minutes."]}}